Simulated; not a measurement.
{"formula": "C10H14MnO9", "space_group": "P-1", "property": "orbital make-up of the electronic states", "method": {"name": "r²SCAN+rVV10, with Löwdin's projections of the states", "program": "our DFT code", "known_error": "In our tests on 61 crystals, our DFT code and VASP agreed within 0.05 eV on a centre and 1 point on a share nine times in ten, but another choice of orbitals often changes a share by 10 to 60% of itself, and typically moves a centre by 0.1 eV, or by 0.3 for an early metal's d and 0.7 for a metal's p."}, "notes": ["Our DFT code projects the states on free atoms' orbitals, made orthogonal by Löwdin's method, and our own script averages over energy, so counts and shares are approximate.", "A shell's centre is the mean energy of the middle 80% of its filled states, over all its element's atoms, and its marks are the means around their 10% and 90% points. Its count includes its share of the bonds, so a formally empty shell has one too.", "Energies are from the valence-band top, and states are counted down to −12 eV. A shell may have gaps between its marks, so its centre is a mean and needn't be a level. Weight in a distant band can pull a mark far out, and the centre too.", "The shares of the highest filled and the lowest empty state are means over any states that are degenerate with them. Those within 0.3 eV can differ, since a flatter band nearby can outweigh that state.", "The rest of the states lies in shells that aren't named, such as most elements' outer s, or in no orbital, as between the atoms. Most metals' empty p shells aren't projected on, so their neighbours' counts and shares take in part of that weight.", "The remaining notes are on the crystal's structure and ground state.", "Without a U, the gap in r²SCAN+rVV10 of a compound with moments on an open d shell can be several times too narrow.", "r²SCAN+rVV10 can choose the wrong magnetic order, or give one to a crystal that really has none."], "caution": "Some of these results are doubtful; see the notes after them.", "structure": {"cell": {"a": 4.747, "b": 5.528, "c": 22.382, "alpha": 86.47, "beta": 85.23, "gamma": 86.29}, "sites": [["Mn", "1a", 0, 0, 0], ["Mn", "1f", 0.5, 0, 0.5], ["H", "2i", 0.004, 0.5167, 0.3338], ["H", "2i", 0.0455, 0.3037, 0.5064], ["H", "2i", 0.1093, 0.8924, 0.8489], ["H", "2i", 0.0944, 0.9633, 0.4164], ["H", "2i", 0.1477, 0.2189, 0.7675], ["H", "2i", 0.148, 0.4803, 0.2318], ["H", "2i", 0.1557, 0.6041, 0.1183], ["H", "2i", 0.2323, 0.6225, 0.7099], ["H", "2i", 0.2233, 0.5295, 0.9574], ["H", "2i", 0.2886, 0.3937, 0.4574], ["H", "2i", 0.303, 0.7739, 0.172], ["H", "2i", 0.325, 0.7387, 0.4116], ["H", "2i", 0.432, 0.7335, 0.9611], ["H", "2i", 0.4651, 0.8036, 0.3136], ["C", "2i", 0.1088, 0.648, 0.6706], ["C", "2i", 0.278, 0.885, 0.8132], ["C", "2i", 0.3105, 0.6851, 0.6151], ["C", "2i", 0.2866, 0.1452, 0.2782], ["C", "2i", 0.3018, 0.0654, 0.7676], ["C", "2i", 0.3024, 0.3284, 0.2323], ["C", "2i", 0.3523, 0.6715, 0.1317], ["C", "2i", 0.479, 0.6892, 0.8131], ["C", "2i", 0.4738, 0.8466, 0.0828], ["C", "2i", 0.482, 0.9456, 0.2781], ["O", "2i", 0.0851, 0.1469, 0.3248], ["O", "2i", 0.2428, 0.8501, 0.5764], ["O", "2i", 0.2461, 0.3323, 0.4994], ["O", "2i", 0.253, 0.6726, 0.979], ["O", "2i", 0.2262, 0.8545, 0.4384], ["O", "2i", 0.2753, 0.1984, 0.9384], ["O", "2i", 0.3149, 0.0276, 0.0671], ["O", "2i", 0.4399, 0.5199, 0.8591], ["O", "2i", 0.4694, 0.4533, 0.3884]], "relaxed_in": "r²SCAN+rVV10", "starting_structure": "a measured one from the Crystallography Open Database"}, "values": {"filled_shells": {"Mn 3d": {"electrons_per_atom": 5.2, "centre_eV": -1.88, "lower_mark_eV": -5.1, "upper_mark_eV": -0.2}, "H 1s": {"electrons_per_atom": 0.5, "centre_eV": -7.62, "lower_mark_eV": -10.4, "upper_mark_eV": -4.2}, "C 2p": {"electrons_per_atom": 2.5, "centre_eV": -6.51, "lower_mark_eV": -10.4, "upper_mark_eV": -2.3}, "O 2p": {"electrons_per_atom": 4.7, "centre_eV": -5.61, "lower_mark_eV": -9.7, "upper_mark_eV": -2.7}}, "shares_within_0.3_eV_of_the_valence_band_top_percent": {"Mn 3d": 69, "O 2p": 25, "C 2p": 1, "H 1s": 1, "the rest": 4}, "shares_within_0.3_eV_of_the_conduction_band_bottom_percent": {"C 2p": 64, "Mn 3d": 13, "O 2p": 12, "H 1s": 4, "the rest": 7}, "shares_of_the_highest_filled_state_percent": {"Mn 3d": 68, "O 2p": 26, "C 2p": 1, "the rest": 4}, "shares_of_the_lowest_empty_state_percent": {"C 2p": 47, "Mn 3d": 22, "O 2p": 18, "H 1s": 7, "the rest": 6}}, "ground_state": {"method": "r²SCAN+rVV10", "program": "our DFT code", "energy_above_hull_meV_per_atom": 166, "magnetic_order": "antiferromagnetic"}, "notes_on_the_results": {"notes": ["What a shell has below the lowest energy that is counted, as in the 2s bands of N, O and F, is left out, so its count can be short. That limit may run through a band here, so the marks and centres of H 1s and C 2p may depend on it.", "The remaining notes are on the crystal's structure and ground state.", "Its volume ends 7% smaller than in the measured structure from which it began. The calculation leaves out thermal and zero-point expansion."]}, "run_times": {"this_property": ["Our DFT code, r²SCAN+rVV10 single point with density of states (136 atoms, 45 k-points, 180-point k-mesh for the density of states, spin-polarised): 26 min on 16 vCPUs (AMD EPYC)."]}}